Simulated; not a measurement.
{"formula": "BaMg(CO3)2", "space_group": "R-3c", "property": "orbital make-up of the electronic states", "method": {"name": "r²SCAN, with Löwdin's projections of the states", "program": "our DFT code", "known_error": "In our tests on 61 crystals, our DFT code and VASP agreed within 0.05 eV on a centre and 1 point on a share nine times in ten, but another choice of orbitals often changes a share by 10 to 60% of itself, and typically moves a centre by 0.1 eV, or by 0.3 for an early metal's d and 0.7 for a metal's p."}, "notes": ["Our DFT code projects the states on free atoms' orbitals, made orthogonal by Löwdin's method, and our own script averages over energy, so counts and shares are approximate.", "A shell's centre is the mean energy of the middle 80% of its filled states, over all its element's atoms, and its marks are the means around their 10% and 90% points. Its count includes its share of the bonds, so a formally empty shell has one too.", "What a shell has below the lowest energy that is counted, as in the 2s bands of N, O and F, is left out, so its count can be short.", "Energies are from the valence-band top, and states are counted down to −12 eV, or −17 for Ba 5p. A shell may have gaps between its marks, so its centre is a mean and needn't be a level. Weight in a distant band can pull a mark far out, and the centre too.", "The shares of the highest filled and the lowest empty state are means over any states that are degenerate with them. Those within 0.3 eV can differ, since a flatter band nearby can outweigh that state.", "The rest of the states lies in shells that aren't named, such as most elements' outer s, or in no orbital, as between the atoms. Most metals' empty p shells aren't projected on, so their neighbours' counts and shares take in part of that weight.", "The empty d shell of Ba is projected on for the shares, and not for the counts.", "The d shell of Ba is wide enough to take in part of the neighbours' states, so its weight in the filled states can be too high.", "These states are calculated without spin–orbit coupling, which would split Ba 5p.", "The remaining notes are on the crystal's structure and ground state.", "The gap in r²SCAN is typically 20 to 30% too narrow, by our tests."], "structure": {"cell": {"a": 5.025, "c": 33.489}, "sites": [["Ba", "6a", 0, 0, 0.25], ["Mg", "6b", 0, 0, 0], ["C", "12c", 0, 0, 0.1306], ["O", "36f", 0.0418, 0.4821, 0.2962]], "relaxed_in": "r²SCAN", "starting_structure": "a calculated one from the Materials Project"}, "values": {"filled_shells": {"Ba 5p": {"electrons_per_atom": 6.0, "centre_eV": -10.8, "lower_mark_eV": -10.9, "upper_mark_eV": -9.6}, "C 2p": {"electrons_per_atom": 1.4, "centre_eV": -6.15, "lower_mark_eV": -7.0, "upper_mark_eV": -5.7}, "O 2p": {"electrons_per_atom": 4.9, "centre_eV": -3.33, "lower_mark_eV": -7.4, "upper_mark_eV": -0.8}}, "shares_within_0.3_eV_of_the_valence_band_top_percent": {"O 2p": 98, "the rest": 2}, "shares_within_0.3_eV_of_the_conduction_band_bottom_percent": {"Ba 5d": 35, "C 2p": 35, "O 2p": 18, "the rest": 12}, "shares_of_the_highest_filled_state_percent": {"O 2p": 98, "the rest": 2}, "shares_of_the_lowest_empty_state_percent": {"Ba 5d": 59, "C 2p": 27, "O 2p": 9, "the rest": 6}}, "ground_state": {"method": "r²SCAN", "program": "our DFT code", "energy_above_hull_meV_per_atom": 1, "magnetic_order": "none"}, "notes_on_the_results": {"notes": ["The highest energy at which Ba 5p holds most of the states is −10.68 eV, and the next band begins 1.40 eV above that.", "The remaining notes are on the crystal's structure and ground state.", "The crystal's relaxation began in space group C2/c with 20 atoms in the primitive cell, and ended within 0.03 Å of the higher symmetry of space group R-3c."]}, "run_times": {"this_property": ["Our DFT code, r²SCAN single point with density of states, 2 runs (20 atoms, 108 k-points, 845-point k-mesh for the density of states): 27 to 30 s each on 16 vCPUs (AMD EPYC).", "Of these, the runs added for the analysis of the shells (methods run: r²SCAN) used 8.0 vCPU-minutes.", "Of these, the runs added for the analysis of the band edges (methods run: r²SCAN) used 7.2 vCPU-minutes.", "A calculation may also rest on runs that weren't added for it."]}}